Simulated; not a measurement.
{"step": "N2O* → NO* + N*", "covered_by": "acac*, 4 in the cell, or 2.3 a nm²", "abbreviations": {"acac": "acetylacetonate, C5H7O2"}, "face": "Mo(110)", "about": "Part of a network of reactions for the thermal atomic layer deposition of Mo on itself. The slab was cut from the crystal at rev-vdW-DF2's lattice (a = 3.149 Å), and is 6.7 Å thick, with its lowest 50% of atoms held. In rev-vdW-DF2's tests of this slab with Cl, CO and an adatom, a finer k-mesh than the energies' moved an energy of adsorption by up to 0.03 eV (1.5%), a wider cell (where the site was the same) by 0.02 eV (0.8%), and more held layers by 0.02 eV (0.9%), where the percentages are of those energies' mean size. ", "method": "Plane-wave PAW DFT in our DFT code. rev-vdW-DF2 made the structures and vibrations, from starts that learned potentials proposed, and r²SCAN+rVV10, optB88-vdW and RPBE are single points on those structures. optB88-vdW is close kin to rev-vdW-DF2, so their agreement shows little. RPBE has no dispersion, so it binds large fragments too weakly, to the slab and to each other. A star marks what is adsorbed. Energies are electronic, with no zero-point energy unless they say so. PET-MAD ran with D3 dispersion. The slab is Mo100, with its lowest 50 atoms held, in a cell of 1.75 nm² by 25 Å, with a dipole correction. Its k-mesh is 2×2 shifted for structures and 3×3 for energies, which are extrapolated from a Gaussian smearing of 0.2 eV. Each energy had a search for lower electronic states. rev-vdW-DF2's also tested for a magnet, and the other methods have spin only where it found one. In a bond or a structure the slab's atoms are marked (s) and the layer's (l), and z is from the slab's highest atom under the layer alone. Atoms count as bonded within 1.22 times the sum of their covalent radii plus 0.1 Å, and hollows of different stacking aren't told apart. Wavenumbers are with the slab held still, so by the reduced mass the stretch of a bond to one of its atoms is too low, by up to about half where that atom is much the lighter. The layer is held still too, so the stretch of a heavy atom's bond to one of its light atoms can be several times too low. The layer's copies are spectators, and whatever the equation names is added to them. Every structure has that same count, which stay whole on the slab but are arranged anew, and its energy is taken against the layer alone, as its own search arranged it, which needn't be the lowest way. What is added can squeeze the spectators into the rest of a small cell, which can cost more than on a wide face at this coverage. Only a metal atom that is added, bare or in a complex, may bond to spectators, and not if one of its ligands is their like. Any other bond to one counts as another species, and so as another step. Whether such a layer would form, or last at a process's temperature, isn't tested here. Each reactant and product is at its lowest found, in a cell of its own with the whole layer. But N2O* was sought by landing the free molecule, so a lower form may lie behind a barrier. A path may pass through such a form, and the values still count from the given one.", "the_layer_alone_in_rev-vdW-DF2": {"copies_by_their_bonds": {"C to 1 Mo (×2); C to 2 Mo; O to 2 Mo (×2)": 3, "C to 2 Mo (×3); O to 2 Mo; O to 3 Mo": 1}}, "search": "The learned potential PET-MAD began 18 scans and 40 guesses with the bonds half made, tried tops in 64 further arrangements of the spectators, and refined the lowest. DFT tried 3 of its lowest paths, and a lower one may exist. Moves between sites, of the spectators too, are taken to be faster than the step.", "known_errors": ["Against 15 barriers of small molecules on Ru, Rh, Ir and NiAl, derived from measurements (three are those of functionals that match molecular beams, one of them RPBE), the mean absolute error was 0.41 eV (46% of the mean size) in rev-vdW-DF2, 0.50 (55%) in r²SCAN+rVV10, 0.35 (39%) in optB88-vdW and 0.16 (18%) in RPBE. On average rev-vdW-DF2 put the 7 from the gas 0.56 eV (77%) too low, the 5 splittings on the surface 0.29 eV (31%) too low and the 3 recombinations 0.28 eV (22%) too high. In rev-vdW-DF2, 29 differences between them of over 0.2 eV (0.87 on average) were 58% off, and 86% had the right sign. So rev-vdW-DF2 missed our pass mark (0.2 eV and 25%, with differences under 50% off and 85% right in sign). RPBE met it. Trends between faces are barely tested. No measured case had a halogen, a precursor or a large ligand, or was on Mo or a silicide.", "That check is of clean faces. Among spectators only two values were checked, water's binding among O on Ru and CO's barrier to burning among O on Rh (with 0.44 of a layer, against the measured 0.5), and the mean absolute error was 0.18 eV (20% of the mean size) in rev-vdW-DF2, 0.33 (37%) in r²SCAN+rVV10, 0.18 (21%) in optB88-vdW and 0.27 (30%) in RPBE. These are too few for a pass.", "A lower arrangement may exist. A fragment that is no step's reactant has seldom had such a start.", "Of 161 random states and tops on covered faces, a search twice as long from another seed found one lower by over 0.1 eV for 29 (18%), by 1.12 eV at most, and only a higher one for 25. It found one for 1 of the 2 that had none.", "In 14 random cases with no spin in the narrower cells, VASP's r²SCAN+rVV10 gave the saddles' heights over their two ends within 0.008 eV of this program's on average (1.0% of their mean size), and 0.04 eV at worst."], "outcome": "The top is a saddle that was converged on DFT's forces, with a negative curvature along its mode. DFT relaxations from its two sides gave the structures before and after it. Those could stop at 0.05 eV/Å, so either may be a shelf and no true minimum.", "top_above_the_reactants_eV": {"covered": {"rev-vdW-DF2": 0.77, "r²SCAN+rVV10": 0.85, "optB88-vdW": 0.9, "RPBE": 0.67, "range": "0.23 eV, 29% of their mean size (0.13 eV without RPBE)"}}, "top_above_the_free_molecule_eV": {"covered": {"rev-vdW-DF2": -2.05, "r²SCAN+rVV10": -2.24, "optB88-vdW": -2.02, "RPBE": -0.85, "range": "1.39 eV, 78% of their mean size (0.22 eV without RPBE)", "signs": "agree"}}, "top_above_the_products_eV": {"covered": {"rev-vdW-DF2": 2.67, "r²SCAN+rVV10": 2.96, "optB88-vdW": 2.68, "RPBE": 2.46, "range": "0.50 eV, 19% of their mean size (0.29 eV without RPBE)"}}, "reaction_energy_eV": {"covered": {"rev-vdW-DF2": -1.9, "r²SCAN+rVV10": -2.12, "optB88-vdW": -1.77, "RPBE": -1.79, "range": "0.35 eV, 18% of their mean size (0.35 eV without RPBE)", "signs": "agree"}}, "entrance": "PET-MAD pressed the molecule through the layer onto the slab and lifted it off in several ways, and DFT relaxed only the highest point of the lowest one or two, with the height of its centre held and springs that keep its bonds from stretching far, which can raise it. A point whose layer then moved by over 0.8 Å is passed over, so the easiest way in may be lower. It lay 5.5 Å from the slab, and at -0.10 eV against the free molecule in rev-vdW-DF2. So no clear barrier over the gas was seen, but the potential may hide one further in. The layer moved by up to 0.4 Å in that relaxation, so a point further in may lie higher.", "rates": {"about": "By transition-state theory, at kT/h over the highest in free energy of the top and the two sides, with no tunnelling, diffusion or count of equivalent paths. Where two fragments meet, a constant is per site, and is to be multiplied by both coverages. The adsorbate's atoms vibrate harmonically on a rigid slab, with imaginary modes and those under 50 cm⁻¹ raised to that, which understates the entropy of what is loosely bound. They leave out the layer's own vibrations and the entropy of its arrangements.", "°C": [200, 300, 400], "forward": {"rev-vdW-DF2_zero_point_change_to_the_top_eV": -0.03, "rev-vdW-DF2_prefactor_over_the_top_at_300_°C_per_s": "7.2e+12", "log10_rate_constant_per_s": {"rev-vdW-DF2": [5.0, 6.4, 7.4], "r²SCAN+rVV10": [4.2, 5.7, 6.8], "optB88-vdW": [3.6, 5.2, 6.4], "RPBE": [6.1, 7.3, 8.2], "range": [2.5, 2.1, 1.8], "range_without_RPBE": [1.4, 1.2, 1.0]}}, "backward": {"rev-vdW-DF2_zero_point_change_to_the_top_eV": -0.01, "rev-vdW-DF2_prefactor_over_the_top_at_300_°C_per_s": "7.6e+12", "log10_rate_constant_per_s": {"rev-vdW-DF2": [-15.5, -10.5, -7.0], "r²SCAN+rVV10": [-18.6, -13.1, -9.2], "optB88-vdW": [-15.5, -10.5, -7.0], "RPBE": [-13.2, -8.6, -5.4], "range": [5.4, 4.5, 3.8], "range_without_RPBE": [3.1, 2.6, 2.2]}}, "from_the_gas": {"about": "Of an ideal gas that is trapped at every collision, and then either leaves or takes this step, on 15 sites a nm². It assumes a free way to where the path begins, which may be a ready hole in the layer, so the real chance may be orders of magnitude lower.", "collisions_per_site_and_s_at_10_Pa": [12000.0, 11000.0, 10000.0], "log10_chance_per_collision_if_the_way_in_is_free": {"rev-vdW-DF2": [0.0, 0.0, 0.0], "r²SCAN+rVV10": [0.0, 0.0, 0.0], "optB88-vdW": [0.0, 0.0, 0.0], "RPBE": [0.0, 0.0, 0.0], "range": [0.0, 0.0, 0.0], "range_without_RPBE": [0.0, 0.0, 0.0]}}}, "in_rev-vdW-DF2": {"apart": {"N2O*": "N to 3 Mo; N to 1 Mo; O to 1 Mo", "N*": "N to 4 Mo", "NO*": "N to 3 Mo; O to 2 Mo"}, "along_the_path": {"before": {"eV_against_the_top_on_the_structures_mesh": -0.45, "parting_N1–N2_Å": 1.35, "bonded": "N to 3 Mo; N to 1 Mo; O to 1 Mo"}, "top": {"eV_against_the_top_on_the_structures_mesh": 0.0, "parting_N1–N2_Å": 1.8, "bonded": "N to 3 Mo; N to 1 Mo; O to 1 Mo"}, "after": {"eV_against_the_top_on_the_structures_mesh": -2.03, "parting_N1–N2_Å": 2.78, "bonded": "N to 3 Mo (×2); O to 1 Mo"}}, "at_the_top": {"bonds_to_the_slab_Å": {"N1–Mo(s)": [1.97, 2.03, 2.13], "N2–Mo(s)": [2.07], "O3–Mo(s)": [2.08]}, "own_bonds_Å": {"N1–N2": 1.8, "N2–O3": 1.31}, "bader_charge_e": -1.8, "bader_charges_e": {"N1": -1.0, "N2": -0.15, "O3": -0.65}, "work_function_eV": {"the_layer_alone": 3.74, "with_it": 3.85}, "wavenumbers_cm-1": "371i 181 241 353 370 409 502 576 1003", "to_the_nearest_spectators_Å": ["O3–H(l) 2.37", "O3–H(l) 2.47", "N2–H(l) 2.81"], "structure_Å": "N1 0.00 0.00 1.14; N2 -1.64 -0.17 1.87; O3 -2.10 1.05 1.96; Mo(s) -1.47 -1.04 -0.01; Mo(s) 1.31 -1.13 0.06; Mo(s) 0.36 1.49 -0.10; Mo(s) -2.48 1.57 -0.02; H(l) -1.95 3.02 3.28; H(l) -4.21 0.87 3.22; H(l) -1.86 -2.88 2.61"}}, "notes": ["Some of the clean face's values are from a cell of another width.", "The clean face's top is no saddle."], "doubts": ["Some of these results are doubtful; see the notes after them."], "notes_on_the_results": {"doubts": ["In rev-vdW-DF2 3 of 5 starts of N2O* didn't stay as they were. The lowest of those became N2* + O*, 2.20 eV below the given state, which may be short-lived.", "On PET-MAD 10 of 56 starts of N2O* broke up, so it may split where it reaches the slab, as most of those starts put it in a ready hole in the layer. Its state is only the lowest that stayed whole."]}, "run_times": ["a search for a fragment's layers with the learned potential PET-MAD (212 atoms): 4,289 s on 16 vCPUs (AMD EPYC).", "anneals by molecular dynamics, and relaxations with a learned potential, and not DFT (156 atoms): 136 s on one shared H100.", "relaxations with a learned potential, and not DFT (156 atoms): 3 s on one shared H100.", "rev-vdW-DF2 relaxation of a slab in our DFT code, 5 runs (156 atoms): 459 to 811 s each on 16 vCPUs (AMD EPYC).", "a run of our DFT code that needed more memory, 3 runs (156 to 159 atoms): 285 to 345 s each on 16 vCPUs (AMD EPYC).", "rev-vdW-DF2 single point on a slab in our DFT code, with a search for lower electronic states, 3 runs (156 to 159 atoms): 426 to 485 s each on 32 vCPUs (AMD EPYC).", "a search for a fragment's poses with the learned potential PET-MAD (103 atoms): 1,418 s on 16 vCPUs (Intel Xeon).", "a search for a step's saddles with the learned potential PET-MAD, 2 runs (103 to 159 atoms): 1,246 to 1,305 s each on 16 vCPUs (AMD EPYC).", "a search for a fragment's poses among spectators with the learned potential PET-MAD (159 atoms): 1,578 s on 16 vCPUs (AMD EPYC).", "rev-vdW-DF2 search for a saddle and its ends in our DFT code, with the learned potential PET-MAD choosing the steps (159 atoms): 2,392 s on 16 vCPUs (AMD EPYC).", "r²SCAN+rVV10 single point on a slab in our DFT code, with a search for lower electronic states, 2 runs (156 to 159 atoms): 420 to 492 s each on 16 vCPUs (AMD EPYC, Intel Xeon).", "optB88-vdW single point on a slab in our DFT code, with a search for lower electronic states, 2 runs (156 to 159 atoms): 163 to 179 s each on 16 vCPUs (AMD EPYC, Intel Xeon).", "RPBE single point on a slab in our DFT code, with a search for lower electronic states, 2 runs (156 to 159 atoms): 149 to 178 s each on 16 vCPUs (AMD EPYC, Intel Xeon).", "rev-vdW-DF2 single point on a slab in our DFT code, with a search for lower electronic states (156 atoms): 78 s on 16 vCPUs (AMD EPYC).", "rev-vdW-DF2 force constants of an adsorbate by finite differences in our DFT code (159 atoms): 1,983 s on 16 vCPUs (Intel Xeon)."]}